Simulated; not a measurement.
{"formula": "Cu2RhSe2S", "space_group": "C2/m", "property": "optical response and colour of a metal", "method": {"name": "r²SCAN", "program": "dft", "known_error": "In our tests on 21 metals, its reflectance near 633 nm missed the measured one by 4 percentage points in the median, but by 19 to 28 in copper, TiN and AuAl₂, and in an earlier test by 38 in VN."}, "notes": ["The spectrum is that of independent particles, without local fields or spin–orbit coupling. The free electrons' damping isn't calculated, but taken as 0.1 eV. The transitions between bands are smeared by 0.1 eV, and their lifetimes, which would smooth peaks and dips, are left out.", "A reflectance is a flat surface's at normal incidence, and the colour is that of its mirror reflection in daylight. They and ε are means over polarisations. The film is free-standing and has that mean ε, and the sunlight is AM1.5G. The sphere is far smaller than the wavelength, and a value for a range is a mean over photon energy.", "r²SCAN puts the filled d bands of Cu too high, so any transitions from them begin too low, in a true metal by some tenths of an eV.", "The lowest plasmon is taken as the first energy at which ε₁ rises through zero with an ε₂ under 2, or under 5 if that zero is sharp. The strongest peak of energy loss can lie far higher. Over 8 eV ε₁ often grazes zero, so the plasmon can be many eV wide, and another zero could have counted. Its energy hasn't been tested against measurement."], "structure": {"cell": {"a": 18.042, "b": 3.65, "c": 6.683, "beta": 93.07}, "sites": [["Cu", "4i", 0.0292, 0, 0.174], ["Cu", "4i", 0.2956, 0, 0.5441], ["Rh", "4i", 0.3428, 0, 0.9457], ["Se", "4i", 0.2445, 0, 0.2073], ["Se", "4i", 0.4229, 0, 0.6377], ["S", "4i", 0.0961, 0, 0.8899]], "relaxed_in": "r²SCAN", "starting_structure": "a calculated one from the Open Quantum Materials Database"}, "values": {"unscreened_plasma_energy_of_free_electrons_eV": 2.01, "least_unscreened_plasma_energy_over_polarisations_eV": 1.06, "polarisation_of_plasmon_and_onset": "in the direction in which the crystal conducts best", "lowest_plasmon_eV": 19.57, "interband_onset_eV": null, "reflectance_percent": {"450 nm": 40, "550 nm": 46, "633 nm": 46, "650 nm": 46}, "permittivity_at_633_nm": {"ε1": 3.2, "ε2": 13}, "interband_ε2": {"0.5 eV": 28, "0.75 eV": 16, "1 eV": 19, "1.25 eV": 23, "1.5 eV": 18, "2 eV": 13, "3 eV": 7.9, "5 eV": 5.8}, "colour_CIELAB": {"L*": 73, "a*": -3, "b*": 6, "C*": 6}, "sunlight_absorbed_by_an_opaque_piece_percent": 53, "daylight_through_a_10_nm_film_percent": 33, "width_of_hyperbolic_range_eV": 0.0, "absorption_of_a_small_sphere_in_water_um2_per_um3": {"400 to 700 nm": 21, "700 to 1350 nm": 5.6}, "mean_interband_ε2_from_800_to_2500_nm": 20}, "ground_state": {"method": "r²SCAN", "program": "dft", "energy_above_hull_meV_per_atom": 107, "magnetic_order": "none"}, "notes_on_the_results": {"notes": ["The free electrons' plasma energy is 2.01 eV (3.0 along b, 1.5 at 40° from a and 1.1 at 43° from c). The plasmon is given for light polarised in the direction in which the crystal conducts best. That polarisation's ε₁ first rises through zero at 0.83 eV, but with an ε₂ of 17 that is too damped to count as a plasmon. The lowest zero that is sharp, or has little loss, is the plasmon at 19.57 eV.", "Up to 8 eV, the mean ε₂ of the transitions between bands has local peaks of 23 at 1.2 eV and 6.3 at 5.2 eV. For light polarised in the direction in which the crystal conducts best, the ε₂ of the transitions between bands is already over 1 at 0.3 eV, the lowest energy that is looked at, so no onset is given. A clear window, in which it stays under 1 just above the plasmon, is looked for only where the plasmon lies under 5 eV.", "At 633 nm, by axis, ε is −3.2 + 14i nearly perpendicular to the bc plane, 1.7 + 13i along b and 11 + 13i at 5° from c. Depending on the polarisation, the reflectance runs from 41 to 53%, a contrast of 12 points.", "Between 0.5 and 5 eV, a small sphere of it in water absorbs with its most prominent peak at 3.54 eV, where its cross-section for each volume is 45 μm² per μm³ and ε is −0.36 + 5.1i for the polarisation that absorbs most. The sphere's plasmon needs ε₁ near −3.5 and a small ε₂.", "From 1.38 eV to 3.63 eV, ε₁ is negative for one polarisation and positive for another, and that is the widest of several such stretches. But to count as hyperbolic it has to be larger in size than ε₂ in both, and no such range is 0.05 eV wide. Within that stretch it comes nearest at 2.42 eV, where ε is −2.5 + 11i at 26° from a and 3.2 + 14i at 23° from c."]}, "run_times": {"this_property": ["r²SCAN single point with independent-particle optics (12 atoms, 288 k-points, 144-point k-mesh for the optics, 169 bands, k·p interpolation between the k-points): 61 s on 16 vCPUs (Intel Xeon)."]}}